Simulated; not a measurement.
{"formula": "C14H19NO", "space_group": "P2_1", "property": "electric field gradients and quadrupole couplings", "method": {"name": "r²SCAN+rVV10", "program": "dft", "known_error": "In our tests on 74 crystals, 83 quadrupole couplings of various elements lay typically 10% from the measured ones, and within 25% four times in five, though small ones can be far off."}, "notes": ["The gradients are for atoms at rest. Vzz is the tensor's principal value of largest size. A coupling is the size of eQVzz/h, for the isotope's tabulated quadrupole moment Q (Stone, IAEA, INDC(NDS)-0833, 2021). A site's number counts its element's sites in the structure's order.", "Our tests had no ²H, and no ¹⁴N in a molecule. Where water or a CH₃, NH₃ or NH₄ group turns, a measured coupling is an average, and can be far smaller.", "The remaining notes are on the crystal's structure and ground state.", "In a crystal of molecules, the gap in r²SCAN+rVV10 was typically 35 to 45% narrower than by G₀W₀ in our tests."], "caution": "Some of these results are doubtful; see the notes after them.", "values": {"sites": {"C1": {"Vzz_1e21_V_per_m2": 2.77, "asymmetry": 0.47}, "C2": {"Vzz_1e21_V_per_m2": 0.64, "asymmetry": 0.46}, "C3": {"Vzz_1e21_V_per_m2": 2.66, "asymmetry": 0.23}, "C4": {"Vzz_1e21_V_per_m2": 0.4, "asymmetry": 0.46}, "C5": {"Vzz_1e21_V_per_m2": 3.47, "asymmetry": 0.12}, "C6": {"Vzz_1e21_V_per_m2": -0.87, "asymmetry": 0.57}, "C7": {"Vzz_1e21_V_per_m2": -0.79, "asymmetry": 0.49}, "C8": {"Vzz_1e21_V_per_m2": 5.61, "asymmetry": 0.16}, "C9": {"Vzz_1e21_V_per_m2": -0.51, "asymmetry": 0.95}, "C10": {"Vzz_1e21_V_per_m2": -1.19, "asymmetry": 0.94}, "C11": {"Vzz_1e21_V_per_m2": 0.59, "asymmetry": 0.78}, "C12": {"Vzz_1e21_V_per_m2": 2.68, "asymmetry": 0.13}, "C13": {"Vzz_1e21_V_per_m2": 2.88, "asymmetry": 0.54}, "C14": {"Vzz_1e21_V_per_m2": 0.58, "asymmetry": 0.46}, "H1": {"Vzz_1e21_V_per_m2": 2.69, "asymmetry": 0.03, "isotope": "2H", "quadrupole_coupling_size_MHz": 0.186, "highest_NQR_line_MHz": 0.141}, "H2": {"Vzz_1e21_V_per_m2": 2.73, "asymmetry": 0.04, "isotope": "2H", "quadrupole_coupling_size_MHz": 0.188, "highest_NQR_line_MHz": 0.143}, "H3": {"Vzz_1e21_V_per_m2": 2.67, "asymmetry": 0.04, "isotope": "2H", "quadrupole_coupling_size_MHz": 0.184, "highest_NQR_line_MHz": 0.14}, "H4": {"Vzz_1e21_V_per_m2": 2.9, "asymmetry": 0.05, "isotope": "2H", "quadrupole_coupling_size_MHz": 0.2, "highest_NQR_line_MHz": 0.152}, "H5": {"Vzz_1e21_V_per_m2": 2.79, "asymmetry": 0.02, "isotope": "2H", "quadrupole_coupling_size_MHz": 0.193, "highest_NQR_line_MHz": 0.146}, "H6": {"Vzz_1e21_V_per_m2": 2.84, "asymmetry": 0.03, "isotope": "2H", "quadrupole_coupling_size_MHz": 0.196, "highest_NQR_line_MHz": 0.148}, "H7": {"Vzz_1e21_V_per_m2": 2.76, "asymmetry": 0.03, "isotope": "2H", "quadrupole_coupling_size_MHz": 0.191, "highest_NQR_line_MHz": 0.145}, "H8": {"Vzz_1e21_V_per_m2": 2.64, "asymmetry": 0.03, "isotope": "2H", "quadrupole_coupling_size_MHz": 0.183, "highest_NQR_line_MHz": 0.138}, "H9": {"Vzz_1e21_V_per_m2": 2.52, "asymmetry": 0.04, "isotope": "2H", "quadrupole_coupling_size_MHz": 0.174, "highest_NQR_line_MHz": 0.132}, "H10": {"Vzz_1e21_V_per_m2": 2.64, "asymmetry": 0.03, "isotope": "2H", "quadrupole_coupling_size_MHz": 0.182, "highest_NQR_line_MHz": 0.138}, "H11": {"Vzz_1e21_V_per_m2": 2.79, "asymmetry": 0.03, "isotope": "2H", "quadrupole_coupling_size_MHz": 0.193, "highest_NQR_line_MHz": 0.146}, "H12": {"Vzz_1e21_V_per_m2": 2.84, "asymmetry": 0.04, "isotope": "2H", "quadrupole_coupling_size_MHz": 0.196, "highest_NQR_line_MHz": 0.149}, "H13": {"Vzz_1e21_V_per_m2": 2.83, "asymmetry": 0.02, "isotope": "2H", "quadrupole_coupling_size_MHz": 0.196, "highest_NQR_line_MHz": 0.148}, "H14": {"Vzz_1e21_V_per_m2": 2.7, "asymmetry": 0.01, "isotope": "2H", "quadrupole_coupling_size_MHz": 0.187, "highest_NQR_line_MHz": 0.14}, "H15": {"Vzz_1e21_V_per_m2": 2.63, "asymmetry": 0.01, "isotope": "2H", "quadrupole_coupling_size_MHz": 0.182, "highest_NQR_line_MHz": 0.137}, "H16": {"Vzz_1e21_V_per_m2": 2.79, "asymmetry": 0.07, "isotope": "2H", "quadrupole_coupling_size_MHz": 0.192, "highest_NQR_line_MHz": 0.148}, "H17": {"Vzz_1e21_V_per_m2": 2.79, "asymmetry": 0.04, "isotope": "2H", "quadrupole_coupling_size_MHz": 0.193, "highest_NQR_line_MHz": 0.146}, "H18": {"Vzz_1e21_V_per_m2": 2.72, "asymmetry": 0.04, "isotope": "2H", "quadrupole_coupling_size_MHz": 0.188, "highest_NQR_line_MHz": 0.143}, "H19": {"Vzz_1e21_V_per_m2": 2.81, "asymmetry": 0.03, "isotope": "2H", "quadrupole_coupling_size_MHz": 0.194, "highest_NQR_line_MHz": 0.147}, "O": {"Vzz_1e21_V_per_m2": -17.7, "asymmetry": 0.31, "isotope": "17O", "quadrupole_coupling_size_MHz": 11.0, "highest_NQR_line_MHz": 3.23}, "N": {"Vzz_1e21_V_per_m2": -9.33, "asymmetry": 0.22, "Vzz_axis": "at 59° to its shortest bond (to C)", "isotope": "14N", "quadrupole_coupling_size_MHz": 4.61, "highest_NQR_line_MHz": 3.71}}}, "structure": {"cell": {"a": 4.914, "b": 11.476, "c": 10.573, "beta": 102.87}, "sites": [["C", "2a", -0.0061, -0.002, 0.1972], ["C", "2a", 0.0257, 0.6139, 0.2515], ["C", "2a", 0.0552, 0.5856, 0.7176], ["C", "2a", 0.119, 0.5902, 0.0239], ["C", "2a", 0.1122, 0.0833, 0.4072], ["C", "2a", 0.1778, 0.4889, 0.9389], ["C", "2a", 0.2118, 0.7542, 0.8709], ["C", "2a", 0.1972, 0.5598, 0.1666], ["C", "2a", 0.2768, 0.6776, 0.7611], ["C", "2a", 0.282, 0.7016, 0.0066], ["C", "2a", 0.3196, 0.7557, 0.6507], ["C", "2a", 0.3202, 0, 0.4425], ["C", "2a", 0.3611, 0.9198, 0.35], ["C", "2a", 0.409, 0.3316, 0.6218], ["H", "2a", 0.0094, 0.2794, 0.1554], ["H", "2a", -0.0095, 0.7064, 0.2287], ["H", "2a", 0.1048, 0.1106, 1.0012], ["H", "2a", 0.0825, 0.1474, 0.4779], ["H", "2a", 0.1395, 0.8128, 0.6171], ["H", "2a", 0.1263, 0.6023, 0.3534], ["H", "2a", 0.1265, 0.4063, 0.9793], ["H", "2a", 0.1788, 0.0711, 0.768], ["H", "2a", 0.2494, 0.7678, 0.0763], ["H", "2a", 0.3323, 0.8349, 0.874], ["H", "2a", 0.2568, 0.3494, 0.6805], ["H", "2a", 0.3014, 0.334, 0.5199], ["H", "2a", 0.3542, 0.7053, 0.5682], ["H", "2a", 0.4011, 0.4867, 0.9395], ["H", "2a", 0.4752, 0.6322, 0.8001], ["H", "2a", 0.4478, 0.9974, 0.5405], ["H", "2a", 0.4996, 0.8121, 0.6843], ["H", "2a", 0.505, 0.6798, 0.0321], ["H", "2a", 0.4893, 0.2437, 0.6461], ["O", "2a", 0.3947, 0.4962, 0.21], ["N", "2a", 0.1974, 0.9189, 0.2302]], "relaxed_in": "r²SCAN+rVV10", "starting_structure": "a measured one from the Crystallography Open Database"}, "ground_state": {"method": "r²SCAN+rVV10", "program": "dft", "energy_above_hull_meV_per_atom": 115, "magnetic_order": "none"}, "notes_on_the_results": {"notes": ["By Löwdin's projections, N's p orbital along the axis of Vzz holds 1.61 electrons, and the two across it 1.16 each on average. These counts move charge from anions to cations, so they compare only between sites with like neighbours, and to about 0.03 electron. In our tests such counts followed large changes of a gradient, but not always those of about 10%.", "Where the asymmetry is near 1, Vzz's sign and axis say little.", "The remaining notes are on the crystal's structure and ground state.", "Its volume ends 5% smaller than in the measured structure from which it began. The calculation leaves out thermal and zero-point expansion."]}, "run_times": {"this_property": ["r²SCAN+rVV10 single point with electric field gradients (70 atoms, 72 k-points): 35 s on 16 vCPUs (Intel Xeon).", "r²SCAN+rVV10 single point (70 atoms, 72 k-points): 48 s on 16 vCPUs (Intel Xeon).", "Together these used 22 vCPU-minutes."]}}